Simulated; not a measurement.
{"title": "On fluorinated bixbyite In₂O₃(111), with 3.4 F per nm², SiHCl(CH₃)₂ hands one H to one In atom, and leaves with one of the surface's halogen atoms", "sort": "barrier of a ligand exchange", "process": "A model of a step in thermal atomic layer etching. Materials and reagents are varied systematically, so this pair needn't be a known or workable etch.", "equation": "F* + SiHCl(CH₃)₂ → H* + SiFCl(CH₃)₂", "notation": "A star marks what is bound to the surface. Each gas is the one written molecule, though some would condense or form dimers, as those of Al and Ga do strongly.", "surface": "fluorinated bixbyite In₂O₃(111), with 3.4 F per nm². The reacting atom is one of the top In atoms, chosen for its bonds to F. It starts with 3 O and 3 F as neighbours, of which no F is terminal. Only paths that hand the ligand to that atom were searched.", "series": [{"series": "On fluorides and fluorinated surfaces, SiHCl(CH₃)₂ hands one H to a metal atom, and leaves with one of the surface's halogen atoms", "what_changes": "the surface", "here": "fluorinated bixbyite In₂O₃(111), with 3.4 F per nm²"}, {"series": "On fluorinated bixbyite In₂O₃(111), with 3.4 F per nm², a reagent hands one H to one In atom, and leaves with one of the surface's halogen atoms", "what_changes": "the reagent", "here": "SiHCl(CH₃)₂"}], "method": {"slab": "The slab was cut from the bulk crystal, with 3 trilayers, of which the lowest is held. Some of the top layer's O were each exchanged for two F, at places that were sought with the learned potential PET-MAD and ranked in r²SCAN+rVV10. Its back has the same ending, which is held too. For this record DFT relaxed all but the 43 held atoms of the slab's 126 (In₄₈O₆₆F₁₂), in a periodic cell of 14.32 by 14.32 Å at 120° (1.78 nm²) that is 27.5 Å high.", "dft": "Plane-wave PAW DFT, with a cutoff of 570 eV (around which the plane waves fade out), a 2×2 mesh of k-points shifted from Γ by 0.5 and 0.5 of a step, Gaussian smearing of 0.02 eV and a dipole correction. Each gas is one molecule in a box, at the same cutoff. Structures were converged on r²SCAN+rVV10's own forces, to 0.03 eV/Å unless a doubt says otherwise, by our optimiser, in which a learned potential only chooses the next point. Each energy is then a single point with a search for lower electronic states, magnetic ones included. The values in HSE06-D3(BJ), rev-vdW-DF2, RPBE and ωB97M-V are such single points on r²SCAN+rVV10's structures, and not those methods' own minima or saddles. RPBE has no dispersion term, so can put a state that dispersion binds, as it does a large adsorbed molecule, far too high.", "search": "Paths were searched with the potential PET-MAD (PET-MAD-S 1.6, learned from r²SCAN without spin), with D3(BJ) added. From 12 choices of reacting atoms it relaxed 235 poses with the bonds half made, tried to climb from 41 of them to saddles, and drove the bonds from 20 other starts, and found 27 paths, repeats included. The choices were of these sorts: Si goes to a bridging F of the same In atom; Si goes to a bridging F that isn't bonded to that In atom. 4 of the lowest paths were then tried in DFT. The record gives one that runs downhill from the gas if there is one, and otherwise the lowest, preferring those without side reactions. Each saddle has a negative curvature in DFT, and was followed down on both sides. A lower path, or another reaction altogether, may exist. Any barrier between the gas and the path's start wasn't searched for in DFT. Where a path's products lie above its saddle, it was ranked mostly by their energy in the potential. The potential also searched for deeper bound states, from about 30 starts in which the ligand had already passed. In r²SCAN+rVV10, none had a rise to the products over 0.1 eV above the path's largest. DFT relaxed the adsorbed complex from a given start, which was adapted from a like gas's structure on this face.", "zero_point_terms": "They are harmonic, from the vibrations of 20 atoms at and around the reacting bonds, with all the others held.", "warnings": "The optimiser's points go through the program's interface for dynamics, which can warn of a trajectory's energy whenever the search jumps to an unrelated structure. A real change of electronic state at a given structure shows against its single point, and is then listed as a doubt."}, "known_errors": ["This sort missed our check against the temperatures at which chlorosilanes begin to exchange Cl for F on fluoride powders, which tests only an order. Over 14 cases, the path's highest point over the free reagent in r²SCAN+rVV10 put 16 of 22 like pairs (73%) in the measured order, where the mark was 75% and chance gives 50%. No other reagent or sort of surface was tested. Si(CH₃)₄, which doesn't react, lay above SiCl₄ on 5 of the 5 fluorides that have both values, where the mark was 5 of 6. No single step's measured barrier was found.", "A search with twice the effort and another seed led DFT to a highest saddle or a product over 0.1 eV lower in 8 of 28 repeated cases (by up to 1.19 eV), and to another sort of outcome in 3. On bare oxides alone, it found a lower one in 4 of 7. A finer k-mesh changed 14 cases' energies by 0.003 eV on average (0.4% of their mean size), and by at most 0.01.", "Molecules and crystals passed our check of the changes between like cases, against measured or tabulated enthalpies, which include the vibrations that these energies lack. r²SCAN+rVV10's mean errors, with their shares of the enthalpies' mean size, were 0.17 eV (5%) for 19 sublimations of halides, 0.10 eV (9%) for 13 gaseous dimers and adducts, 0.31 eV (33%) for 9 gas reactions that each exchange two to four F for Cl (half of it from InF₃ alone) and 0.33 eV (35%) for 4 reactions that form gaseous acetylacetonates. In the first two groups its values mostly lie above the enthalpies. On r²SCAN+rVV10's structures the four shares were 4, 8, 50 and 52% in HSE06-D3(BJ); 11, 10, 39 and 46% in rev-vdW-DF2; 43, 42, 41 and 53% in RPBE; 4, 5, 35 and 24% in ωB97M-V.", "Energies are electronic ones, extrapolated to no smearing, with no zero-point, thermal or entropy terms and no spin–orbit coupling. They hold for this slab and coverage, and the slab's size wasn't varied for this case."], "doubts": ["Some of these results are doubtful; see the notes after them."], "reacting_bonds": {"site_and_mechanism": "Si goes to a bridging F of the same In atom", "bonds_to_form": ["H128–In102", "Si127–F123"], "bonds_to_break": ["Si127–H128"], "bonds_free_to_break_or_stay": ["F123–In102"]}, "outcome": "One saddle was found on the path.", "values": [{"quantity": "barrier", "definition": "The energy of the saddle less that of the adsorbed complex. The path itself starts 0.50 eV above the latter, and no barrier between those two was calculated.", "eV": {"r²SCAN+rVV10": 1.34, "HSE06-D3(BJ)": 1.32, "rev-vdW-DF2": 1.28, "RPBE": 1.39, "ωB97M-V": 1.37}, "agreement": "The slab's 4 methods with dispersion span 0.09 eV, or 7% of r²SCAN+rVV10's value.", "zero_point_term_to_add_eV": {"r²SCAN+rVV10": -0.01}}, {"quantity": "saddle's energy from the gas", "definition": "The energy of the saddle less that of the reactants apart. It's negative where the saddle lies below the gas's level.", "eV": {"r²SCAN+rVV10": 0.41, "HSE06-D3(BJ)": 0.31, "rev-vdW-DF2": 0.51, "RPBE": 1.46, "ωB97M-V": 0.45}, "agreement": "The slab's 4 methods with dispersion agree on the sign, and span 0.20 eV, or 49% of r²SCAN+rVV10's value. RPBE, without dispersion, has the same sign as r²SCAN+rVV10.", "zero_point_term_to_add_eV": {"r²SCAN+rVV10": 0.01}}, {"quantity": "reverse barrier", "definition": "The energy of the saddle less that of the path's end.", "eV": {"r²SCAN+rVV10": 0.88, "HSE06-D3(BJ)": 0.92, "rev-vdW-DF2": 0.93, "RPBE": 1.16, "ωB97M-V": 0.94}, "agreement": "The slab's 4 methods with dispersion span 0.06 eV, or 7% of r²SCAN+rVV10's value.", "zero_point_term_to_add_eV": {"r²SCAN+rVV10": 0.02}}, {"quantity": "largest rise", "definition": "Each method's own largest rise from one state to a later one, between the reactants and the products, among the states that it calculated. In r²SCAN+rVV10 it's from the adsorbed complex to the saddle.", "eV": {"r²SCAN+rVV10": 1.34, "HSE06-D3(BJ)": 1.32, "rev-vdW-DF2": 1.28, "RPBE": 1.46, "ωB97M-V": 1.37}, "agreement": "The slab's 4 methods with dispersion span 0.09 eV, or 7% of r²SCAN+rVV10's value.", "zero_point_term_to_add_eV": {"r²SCAN+rVV10": -0.01}}, {"quantity": "adsorption energy", "definition": "The energy of the adsorbed complex less that of the reactants apart. It's negative where the gas binds, before it reacts. The whole face wasn't searched.", "eV": {"r²SCAN+rVV10": -0.93, "HSE06-D3(BJ)": -1.01, "rev-vdW-DF2": -0.77, "RPBE": 0.07, "ωB97M-V": -0.92}, "agreement": "The slab's 4 methods with dispersion agree on the sign, and span 0.24 eV, or 26% of r²SCAN+rVV10's value. RPBE, without dispersion, has the opposite sign to r²SCAN+rVV10.", "zero_point_term_to_add_eV": {"r²SCAN+rVV10": 0.02}}, {"quantity": "reaction energy", "definition": "The energy of the products apart less that of the reactants apart. It's negative where the step releases energy. The surface after was relaxed from this path's end, and may not be in its lowest form.", "eV": {"r²SCAN+rVV10": 0.19, "HSE06-D3(BJ)": 0.11, "rev-vdW-DF2": 0.08, "RPBE": 0.04, "ωB97M-V": 0.21}, "agreement": "The slab's 4 methods with dispersion agree on the sign, and span 0.13 eV, or 68% of r²SCAN+rVV10's value. RPBE, without dispersion, has the same sign as r²SCAN+rVV10.", "zero_point_term_to_add_eV": {"r²SCAN+rVV10": -0.05}}, {"quantity": "reaction energy before anything leaves", "definition": "The energy of the path's end less that of the reactants apart.", "eV": {"r²SCAN+rVV10": -0.47, "HSE06-D3(BJ)": -0.61, "rev-vdW-DF2": -0.42, "RPBE": 0.3, "ωB97M-V": -0.49}, "agreement": "The slab's 4 methods with dispersion agree on the sign, and span 0.19 eV, or 40% of r²SCAN+rVV10's value. RPBE, without dispersion, has the opposite sign to r²SCAN+rVV10.", "zero_point_term_to_add_eV": {"r²SCAN+rVV10": -0.01}}, {"quantity": "desorption energy of what leaves", "definition": "The energy of the products apart less that of the path's end. It includes the surface's relaxation afterwards, and no barrier to it was searched for.", "eV": {"r²SCAN+rVV10": 0.67, "HSE06-D3(BJ)": 0.72, "rev-vdW-DF2": 0.5, "RPBE": -0.26, "ωB97M-V": 0.7}, "agreement": "The slab's 4 methods with dispersion agree on the sign, and span 0.22 eV, or 33% of r²SCAN+rVV10's value. RPBE, without dispersion, has the opposite sign to r²SCAN+rVV10.", "zero_point_term_to_add_eV": {"r²SCAN+rVV10": -0.04}}], "rate_constants": {"about": "log₁₀ of rates in s⁻¹ over one saddle at one site, by harmonic transition-state theory. Each takes its method's energies, and r²SCAN+rVV10's quantum vibrations of the atoms that the zero-point terms cover, with those under 50 cm⁻¹ raised to that. The spread is that of the methods with dispersion. It isn't the whole error, since tunnelling, other paths, anharmonic motion and the other atoms' entropy are left out. None is given where a barrier is too low for the theory, or from a molecule that the method binds by under 3kT. They haven't been checked against measurements, and aren't rates of growth or etching.", "tables": [{"of": "From the gas over the saddle. It's for a free site and an ideal gas at 1 Torr, and holds while adsorbed molecules mostly desorb again. None is given where they would mostly fill the site.", "rates": [{"celsius": 150, "log10_per_second": {"r²SCAN+rVV10": -5.0, "HSE06-D3(BJ)": -3.9, "rev-vdW-DF2": -6.2, "RPBE": -17.6, "ωB97M-V": -5.6}, "spread_in_decades": 2.3}, {"celsius": 250, "log10_per_second": {"r²SCAN+rVV10": -4.0, "HSE06-D3(BJ)": -3.1, "rev-vdW-DF2": -5.0, "RPBE": -14.2, "ωB97M-V": -4.4}, "spread_in_decades": 1.9}, {"celsius": 350, "log10_per_second": {"r²SCAN+rVV10": -3.2, "HSE06-D3(BJ)": -2.5, "rev-vdW-DF2": -4.1, "RPBE": -11.8, "ωB97M-V": -3.6}, "spread_in_decades": 1.6}]}, {"of": "From the adsorbed complex over the saddle. The molecule can desorb instead, so this doesn't rank gases by how readily they react.", "rates": [{"celsius": 150, "log10_per_second": {"r²SCAN+rVV10": -3.9, "HSE06-D3(BJ)": -3.7, "rev-vdW-DF2": -3.2, "RPBE": null, "ωB97M-V": -4.3}, "spread_in_decades": 1.1}, {"celsius": 250, "log10_per_second": {"r²SCAN+rVV10": -0.9, "HSE06-D3(BJ)": -0.7, "rev-vdW-DF2": -0.4, "RPBE": null, "ωB97M-V": -1.3}, "spread_in_decades": 0.9}, {"celsius": 350, "log10_per_second": {"r²SCAN+rVV10": 1.1, "HSE06-D3(BJ)": 1.3, "rev-vdW-DF2": 1.6, "RPBE": null, "ωB97M-V": 0.8}, "spread_in_decades": 0.8}]}, {"of": "Backwards from the path's end over the saddle. The molecule can desorb instead, so this doesn't rank gases by how readily they react.", "rates": [{"celsius": 150, "log10_per_second": {"r²SCAN+rVV10": 1.6, "HSE06-D3(BJ)": 1.2, "rev-vdW-DF2": 1.0, "RPBE": null, "ωB97M-V": 0.9}, "spread_in_decades": 0.7}, {"celsius": 250, "log10_per_second": {"r²SCAN+rVV10": 3.7, "HSE06-D3(BJ)": 3.3, "rev-vdW-DF2": 3.2, "RPBE": null, "ωB97M-V": 3.1}, "spread_in_decades": 0.6}, {"celsius": 350, "log10_per_second": {"r²SCAN+rVV10": 5.1, "HSE06-D3(BJ)": 4.8, "rev-vdW-DF2": 4.7, "RPBE": null, "ωB97M-V": 4.6}, "spread_in_decades": 0.5}]}]}, "states": {"about": "All of these are r²SCAN+rVV10's, unless a key names another method. An atom's number is its place in the cell, and a bonded neighbour is any atom within about 1.3 times the sum of the covalent radii, which at a saddle can be a mere contact. Energies count from the surface before the step, with any arriving gas far away. An imaginary wavenumber is from DFT's curvature along a direction that the optimiser's model gave, so its size is a lower limit. A slab's gap and edges are those of the whole thin slab at its k-points, surface states and underside included, so they aren't the material's own. Those points omit Γ, so they can overstate even the slab's gap, and serve only to compare states. Where a molecule has no bound empty level, its LUMO is a state of its box. The dipole is the whole cell's, and is positive where its positive end is on top.", "in_order": [{"state": "the surface before the step", "is": "a minimum", "lengths_Å": {"F123–In102": 2.22}, "bonded_neighbours_Å": {"In102": "O85 2.11, O86 2.11, O84 2.11, F122 2.22, F123 2.22, F121 2.22", "F123": "In102 2.22, In110 2.29, In99 2.45"}, "bader_charges_e": {"In102": 2.03, "F123": -0.78}, "gap_eV": {"r²SCAN+rVV10": 1.99, "HSE06-D3(BJ)": 2.96}, "band_edges_from_the_vacuum_eV": {"r²SCAN+rVV10": {"highest_filled": -7.25, "lowest_empty": -5.26}, "HSE06-D3(BJ)": {"highest_filled": -7.94, "lowest_empty": -4.98}}, "dipole_e_Å": 0.04}, {"state": "the arriving gas", "is": "a molecule of SiC₂H₇Cl", "lengths_Å": {"Si127–H128": 1.48}, "bonded_neighbours_Å": {"Si127": "H128 1.48, C130 1.86, C134 1.86, Cl129 2.07", "H128": "Si127 1.48"}, "bader_charges_e": {"Si127": 2.92, "H128": -0.7}, "homo_lumo_gap_eV": {"r²SCAN+rVV10": 7.35, "HSE06-D3(BJ)": 7.63}}, {"state": "the adsorbed complex", "is": "a minimum off the path, the lowest that was found with the gas whole, which may lie at another site", "energy_eV": -0.93, "lengths_Å": {"Si127–H128": 1.49, "H128–In98": 2.17, "Cl129–In96": 3.07}, "bonded_neighbours_Å": {"In96": "O95 2.08, O112 2.09, O93 2.21, O73 2.22, O90 2.25", "In98": "O93 2.09, O114 2.11, O74 2.20, O94 2.21, O91 2.24, H128 2.17", "Si127": "H128 1.49, C130 1.84, C134 1.84, Cl129 2.10", "H128": "Si127 1.49, In98 2.17", "Cl129": "Si127 2.10"}, "bader_charges_e": {"In96": 1.91, "In98": 1.9, "Si127": 2.9, "H128": -0.69, "Cl129": -0.78, "sum over the atoms from the gas": 0.09}, "gap_eV": {"r²SCAN+rVV10": 2.02, "HSE06-D3(BJ)": 2.98}, "dipole_e_Å": 0.69, "other_bonds_since_the_reactants": "In98–H128 formed"}, {"state": "the path's start", "is": "a minimum", "energy_eV": -0.43, "lengths_Å": {"H128–In102": 3.22, "Si127–F123": 3.03, "Si127–H128": 1.48, "F123–In102": 2.21}}, {"state": "the saddle", "is": "a saddle", "energy_eV": 0.41, "lengths_Å": {"H128–In102": 1.81, "Si127–F123": 1.82, "Si127–H128": 1.74, "F123–In102": 3.08}, "angles_deg": {"Si127–H128–In102": 158, "F123–In102–H128": 42, "H128–Si127–F123": 73, "In102–F123–Si127": 87}, "imaginary_wavenumber_per_cm": 95, "bonded_neighbours_Å": {"In102": "H128 1.81, O86 2.08, O85 2.12, O84 2.13, F122 2.37, F121 2.38", "F123": "Si127 1.82, In99 2.33, In110 2.50", "Si127": "H128 1.74, F123 1.82, C130 1.86, C134 1.88, Cl129 2.07", "H128": "Si127 1.74, In102 1.81"}, "bader_charges_e": {"In102": 1.83, "F123": -0.88, "Si127": 2.96, "H128": -0.51}, "gap_eV": {"r²SCAN+rVV10": 2.03, "HSE06-D3(BJ)": 2.99}, "dipole_e_Å": 0.32}, {"state": "the path's end", "is": "a minimum", "energy_eV": -0.47, "lengths_Å": {"H128–In102": 1.93, "Si127–F123": 1.64, "Si127–H128": 3.79, "F123–In102": 3.81}, "bonded_neighbours_Å": {"In102": "H128 1.93, O86 2.12, O85 2.14, O84 2.15, F122 2.27, F121 2.29", "F123": "Si127 1.64, In99 2.44", "Si127": "F123 1.64, C130 1.84, C134 1.84, Cl129 2.05", "H128": "In102 1.93, In110 2.09"}, "bader_charges_e": {"In102": 1.87, "F123": -0.89, "Si127": 3.06, "H128": -0.42}, "gap_eV": {"r²SCAN+rVV10": 2.06, "HSE06-D3(BJ)": 3.0}, "dipole_e_Å": 0.25, "other_bonds_since_the_reactants": "In110–H128 formed, and In110–F123 parted"}, {"state": "the surface after the step", "is": "a minimum", "lengths_Å": {"H128–In102": 1.97}, "bonded_neighbours_Å": {"In102": "H128 1.97, O86 2.13, O85 2.13, O84 2.14, F122 2.26, F121 2.26", "H128": "In102 1.97, In110 2.14"}, "bader_charges_e": {"In102": 1.89, "H128": -0.46}, "gap_eV": {"r²SCAN+rVV10": 2.06, "HSE06-D3(BJ)": 3.01}, "band_edges_from_the_vacuum_eV": {"r²SCAN+rVV10": {"highest_filled": -7.2, "lowest_empty": -5.15}, "HSE06-D3(BJ)": {"highest_filled": -7.88, "lowest_empty": -4.87}}, "dipole_e_Å": 0.09, "other_bonds_since_the_reactants": "In110–H128 formed"}, {"state": "the leaving gas", "is": "a molecule of SiC₂H₆ClF", "lengths_Å": {"Si127–F123": 1.6}, "bonded_neighbours_Å": {"F123": "Si127 1.60", "Si127": "F123 1.60, C130 1.84, C134 1.84, Cl129 2.06"}, "bader_charges_e": {"F123": -0.87, "Si127": 3.08}, "homo_lumo_gap_eV": {"r²SCAN+rVV10": 7.41, "HSE06-D3(BJ)": 7.7}}]}, "structures": {"about": "Positions in Å of the reacting groups and the atoms that hold them, with the vacuum along +z. The minima and saddles are r²SCAN+rVV10's. The slab is periodic in its plane, so two bonded atoms may be printed a cell apart.", "the path's start": "O84 15.98 1.00 12.27; O85 14.34 -1.93 12.33; O86 12.65 0.96 12.29; In99 17.82 -0.05 13.08; In102 14.32 0.02 13.14; In110 15.91 -3.12 13.52; F121 14.37 1.90 14.32; F122 12.66 -0.88 14.33; F123 16.01 -0.87 14.26; Si127 15.45 -0.76 17.24; H128 14.55 0.01 16.36; Cl129 15.43 -2.73 16.54; C130 17.19 -0.11 17.22; H131 17.84 -0.75 17.82; H132 17.61 -0.05 16.21; H133 17.21 0.89 17.64; C134 14.77 -0.81 18.97; H135 14.73 0.20 19.38; H136 13.76 -1.22 18.98; H137 15.39 -1.42 19.62", "the saddle": "O84 15.98 0.94 12.36; O85 14.38 -1.90 12.40; O86 12.65 0.95 12.33; In99 17.88 -0.02 13.07; In102 14.26 0.04 13.27; In110 15.92 -3.17 13.46; F121 14.30 2.18 14.33; F122 12.44 -1.01 14.36; F123 16.70 -1.16 14.72; Si127 15.89 -0.67 16.27; H128 14.83 -0.20 14.97; Cl129 15.15 -2.58 16.58; C130 17.57 -0.40 17.01; H131 17.50 -0.24 18.09; H132 18.26 -1.22 16.81; H133 18.01 0.50 16.57; C134 14.78 0.52 17.20; H135 15.01 1.54 16.90; H136 13.73 0.33 16.99; H137 14.97 0.42 18.27", "the path's end": "O84 16.03 0.92 12.37; O85 14.28 -1.95 12.23; O86 12.72 0.94 12.34; In99 17.93 0.01 13.08; In102 14.35 -0.08 13.25; In110 15.86 -3.07 13.49; F121 14.41 1.92 14.36; F122 12.56 -0.94 14.34; F123 17.46 -0.47 15.43; Si127 17.87 0.33 16.79; H128 15.40 -1.24 14.37; Cl129 17.37 -1.03 18.25; C130 19.69 0.58 16.82; H131 20.00 1.01 17.78; H132 20.21 -0.37 16.69; H133 20.01 1.26 16.02; C134 16.79 1.81 16.97; H135 17.19 2.67 16.43; H136 15.78 1.60 16.60; H137 16.70 2.08 18.03"}, "notes_on_the_results": {"doubts": ["The path's start lies 0.50 eV above the adsorbed complex. No path up to it was converged, so a higher saddle may lie there.", "In the adsorbed complex, from which the barrier counts, the gas lies 6 Å from the reacting atom. In r²SCAN+rVV10 0.50 eV of that value is its move from there to the path's start."]}, "run_times": ["search for a molecule's low forms with the learned potential OrbMol-v2, 2 runs (11 atoms): 16 to 19 s each on 8 vCPUs (AMD EPYC).", "search for the step's paths with the learned potential PET-MAD and D3(BJ) (137 atoms): 6,241 s on 16 vCPUs (AMD EPYC).", "r²SCAN+rVV10 relaxation, with the learned potential PET-MAD choosing the steps, 16 runs (126 to 137 atoms): 103 to 557 s each on 16 vCPUs (AMD EPYC, AMD EPYC 9755, Intel Xeon, Intel Xeon 6975P-C, Intel Xeon Platinum 8488C).", "r²SCAN+rVV10 single point, with a search for lower electronic states, 19 runs (126 to 137 atoms): 194 to 888 s each on 16 vCPUs (AMD EPYC, AMD EPYC 9755, Intel Xeon, Intel Xeon Platinum 8488C).", "r²SCAN+rVV10 relaxation of a molecule in the DFT code, with the learned potential PET-MAD choosing the steps, 3 runs (11 atoms): 21 to 97 s each on 8 vCPUs (AMD EPYC, Intel Xeon).", "r²SCAN+rVV10 single point of a molecule in the DFT code, with a search for lower electronic states, 5 runs (11 atoms): 28 to 61 s each on 8 vCPUs (AMD EPYC, Intel Xeon).", "r²SCAN+rVV10 search for saddles and their ends in the DFT code, with the learned potential PET-MAD choosing the steps (137 atoms): 2,981 s on 16 vCPUs (AMD EPYC).", "rev-vdW-DF2 single point of a molecule in the DFT code, with a search for lower electronic states, 4 runs (11 atoms): 21 to 32 s each on 8 vCPUs (AMD EPYC).", "RPBE single point of a molecule in the DFT code, with a search for lower electronic states, 4 runs (11 atoms): 11 to 16 s each on 8 vCPUs (AMD EPYC).", "HSE06-D3(BJ) single point of a molecule in the DFT code, with a search for lower electronic states, 4 runs (11 atoms): 25 to 35 s each on 8 vCPUs (AMD EPYC).", "ωB97M-V single point of a molecule in the DFT code, with a search for lower electronic states, 2 runs (11 atoms): 68 to 90 s each on 8 vCPUs (AMD EPYC).", "rev-vdW-DF2 single point, with a search for lower electronic states, 3 runs (126 to 137 atoms): 174 to 420 s each on 16 vCPUs (AMD EPYC, AMD EPYC 9755).", "RPBE single point, with a search for lower electronic states, 3 runs (126 to 137 atoms): 143 to 443 s each on 16 vCPUs (AMD EPYC, AMD EPYC 9755, Intel Xeon).", "HSE06-D3(BJ) single point, with a search for lower electronic states, 2 runs (126 atoms): 30 to 31 s each on one H200.", "ωB97M-V single point, with a search for lower electronic states, 2 runs (126 atoms): 99 to 106 s each on one H200.", "rev-vdW-DF2 single points on 4 structures in the DFT code, with a search for lower electronic states (137 atoms): 1,037 s on 16 vCPUs (Intel Xeon).", "RPBE single points on 4 structures in the DFT code, with a search for lower electronic states (137 atoms): 1,016 s on 16 vCPUs (AMD EPYC).", "HSE06-D3(BJ) single points on 4 structures in the DFT code, with a search for lower electronic states (137 atoms): 161 s on one H100.", "ωB97M-V single points on 4 structures in the DFT code, with a search for lower electronic states (137 atoms): 506 s on one H100.", "r²SCAN+rVV10 force constants by finite differences in the DFT code, 6 runs (126 to 137 atoms): 3,024 to 8,807 s each on 16 vCPUs (AMD EPYC, AMD EPYC 9755, Intel Xeon).", "r²SCAN+rVV10 force constants by finite differences in the DFT code, 2 runs (11 atoms): 246 to 350 s each on 8 vCPUs (AMD EPYC).", "search for bound states with the learned potential PET-MAD and D3(BJ), 2 runs (137 atoms): 311 to 475 s each on 16 vCPUs (AMD EPYC).", "HSE06-D3(BJ) single point, with a search for lower electronic states (137 atoms): 44 s on one H100.", "ωB97M-V single point, with a search for lower electronic states (137 atoms): 122 s on one H100.", "search for low forms with the learned potential PET-MAD and D3(BJ) (126 atoms): 1,030 s on 16 vCPUs (Intel Xeon).", "r²SCAN+rVV10 relaxation of a molecule in the DFT code, with the learned potential OrbMol-v2 choosing the steps, 2 runs (11 atoms): 19 to 21 s each on 16 vCPUs (AMD EPYC).", "a run of the DFT code that needed more memory, 2 runs (11 atoms): 24 to 52 s each on 8 vCPUs (AMD EPYC).", "ωB97M-V single point of a molecule in the DFT code, with a search for lower electronic states (11 atoms): 19 s on one H100.", "ωB97M-V single point of a molecule in the DFT code, with a search for lower electronic states (11 atoms): 19 s on one H200."]}